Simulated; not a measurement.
{"formula": "SnB2O3F2", "space_group": "P31m", "property": "point defect", "of": {"defect": "F vacancy"}, "method": {"name": "HSE06 supercell at one k-point, with the atoms held where r²SCAN+rVV10 left them after a search in PBEsol, and corrected for its size", "program": "VASP 6.6.1, with our DFT code for the band gap and the permittivities, and pydefect 0.10.1 for the correction", "known_error": "Seven anion vacancies' levels were 0.5 eV from measured ones on average."}, "notes": ["Charges from +1 to −3 were calculated, in a supercell of 96 atoms whose images lie 10.1 Å apart. There, at one mean-value k-point, away from Γ, VASP relaxed eleven defect structures with PBEsol, and then, with r²SCAN+rVV10, the best at each charge that the defect held. A relaxation stops, often at its first step in the second functional, once it is predicted to gain under 4 meV more in the first or 8 meV in the second, and that gain is counted. One that runs out of steps may have up to 50 meV left. The size correction (after Kumagai and Oba) uses a static permittivity of 8.9 to 12.7 by axis.", "A charge more negative than −1 would be unusual for this defect, and isn't counted.", "Only the nearest neighbours are listed, so longer bonds may be left out.", "The remaining notes are on the crystal's structure and ground state.", "The gap in r²SCAN+rVV10 is typically 20 to 30% too narrow, by our tests."], "caution": "Some of these results are doubtful; see the notes after them.", "values": {"host_band_gap_eV": 5.8, "stable_charges": [1, -1], "further_charges_may_be_stable": true, "transition_levels": [{"charges": "+1/-1", "above_valence_band_eV": 4.14, "below_conduction_band_eV": 1.66}]}, "structure": {"cell": {"a": 4.497, "c": 4.67}, "sites": [["Sn", "1a", 0, 0, 0], ["B", "2b", "1/3", "2/3", 0.4104], ["O", "3c", 0.3924, 0, 0.3059], ["F", "2b", "1/3", "2/3", 0.7148]], "relaxed_in": "r²SCAN+rVV10", "starting_structure": "a calculated one from the Open Quantum Materials Database"}, "ground_state": {"method": "r²SCAN+rVV10", "program": "our DFT code", "energy_above_hull_meV_per_atom": 0, "magnetic_order": "none"}, "notes_on_the_results": {"notes": ["VASP then ran HSE06 on five of the defect's structures and on the perfect cell, with the atoms held. Those are the states that were stable in r²SCAN or might become so, and the hybrid hasn't tested any other charge. The valence-band top is the perfect cell's highest level, moved by r²SCAN's step from its k-point to the true top, and the gap of 5.8 eV is HSE06's by our DFT code. These values leave out spin–orbit coupling, which narrows the ground state's gap by 0.05 eV.", "The study in r²SCAN has these doubts. At a charge of −3, but for the move of the conduction-band bottom to HSE06's, electrons are bound hardly more deeply than in the perfect crystal, if at all, and may lie on the host. So that charge isn't counted. With the Fermi level at the conduction-band bottom, O on F's site and a distant vacancy of O together cost 1.1 eV less, so there this vacancy may turn into such a pair. Whether a charge more negative than −1 is stable isn't known, since that turns on an energy that this method can't give. The hybrid ran only on its structures, so a level beside a charge of −3 isn't settled here either.", "As the Fermi level rises through the gap, the defect's charge seems to go from +1 to −1, then −3. (+1/−1) lies 4.14 eV above the valence-band top and 1.66 eV below the conduction-band bottom. It takes more than one electron at once (negative U), and there the charge 0 lies 0.31 eV higher. (−1/−3) isn't settled, and came out 4.75 eV above the valence-band top and 1.05 eV below the conduction-band bottom. It takes more than one electron at once (negative U), and there the charge −2 lies 0.17 eV higher.", "Counting from the valence-band top, the study from r²SCAN+rVV10's energies, in the same gap, has (+1/−1) at 4.05 eV; (−1/−3) at 4.68 eV. Not all of that study's levels are settled.", "At a charge of +1, its nearest B (at first 1.42 Å away) moves about 0.55 Å outwards. At a charge of −1, its nearest B (at first 1.42 Å away) moves about 0.2 Å inwards. At a charge of −3, one Sn atom nearby moves 1.5 Å towards the site, and then has 2 F at 2.37 to 2.44 Å, 1 B at 2.39 Å and 1 O at 2.90 Å.", "At a charge of −3 the defect has more electrons than its kind usually holds. The extra electrons may be trapped on the host's atoms beside it, and no run shows whether they would be lower if trapped far away.", "HSE06 often makes so wide a gap too narrow, by a few tenths of an eV or, in the widest, by over 2 eV, so levels may lie further from one edge or both than is given, and one just inside the true gap may be missed."]}, "run_times": {"this_property": ["Our DFT code, r²SCAN single point (8 atoms, 5×5×5 k-mesh): 3 s on 4 vCPUs (Intel Xeon 6975P-C).", "Our DFT code, r²SCAN single point (8 atoms, 648 k-points): 11 s on 4 vCPUs (Intel Xeon).", "Our DFT code, r²SCAN single point with band energies, 3 runs (8 atoms): from 6 s (5×5×5 k-mesh, bands at 24 k-points) to 11 s (5×5×5 k-mesh, bands at 108 k-points) on 4 vCPUs (Intel Xeon), summing to 24 s.", "Our DFT code, HSE06 single point with band energies (8 atoms, 81 k-points, bands at 3 k-points): 16 s on 16 vCPUs (Intel Xeon).", "Our DFT code, r²SCAN DFPT Γ-point phonons, permittivity and Born charges with their ground state (8 atoms, 5×5×5 k-mesh, further k-points of its own for the field's response): 33 s on 4 vCPUs (Intel Xeon).", "pydefect, finite-size charge corrections, 16 runs: 2 to 3 s each on 4 vCPUs, summing to 36 s.", "Its runs, timed or not, include those on the perfect crystal, and the semilocal search for the defect's structures."]}}